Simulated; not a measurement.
{"formula": "Sc5HfRh6", "space_group": "Cmmm", "property": "relaxed structure and formation energy", "method": {"name": "r²SCAN", "program": "dft", "known_error": "On alloys and other crystals with few anions or none in our tests, it missed measured formation enthalpies by 0.05 eV per atom and volumes by 1.5% on average. Its competing phases and elements may have used any of our builds. Put on one zero, their energies agreed within 0.13 meV per atom in nine of ten, but about one magnetic run in fifty ended in another state."}, "notes": ["A learned potential took the relaxation's first steps, and DFT finished it. No distortion of lower symmetry was looked for, except any that an order of spins or orbitals brings, so the crystal may be unstable against one.", "The values with spin–orbit coupling rest on a further run, with no atom moved. All the others leave it out.", "The hull is built from a list of measured and predicted phases of these elements, in the same method. Most of those were relaxed by a learned potential and then loosely by DFT, which in a few left the potential's cell as it was.", "In our tests the cohesive energies of 22 transition metals missed by 0.4 eV per atom on average, and a compound carries its elements' errors in proportion.", "The states at the Fermi level are averaged over about 0.1 eV.", "A label such as Sc1 counts that element's sites, in the structure's order.", "The formation energy is relative to hcp Sc (ferromagnetic in r²SCAN, unlike the real metal; the moments lower that metal by about 40 meV per Sc atom), hcp Hf and fcc Rh.", "Our list of phases has no other structure of this formula, so none was compared."], "values": {"formation_energy_eV_per_atom": -1.053, "energy_above_hull_meV_per_atom": 0, "cohesive_energy_eV_per_atom": 5.98, "band_gap_eV": 0.0, "states_at_fermi_level_per_eV_per_atom": 0.49, "unenhanced_sommerfeld_coefficient_mJ_per_K2_per_mol_of_atoms": 1.15, "density_g_per_cm3": 8.46, "volume_Å3_per_atom": 16.7, "magnetic_order": "none", "formation_energy_with_spin_orbit_eV_per_atom": -1.052, "band_gap_with_spin_orbit_eV": 0.0, "states_at_fermi_level_with_spin_orbit_per_eV_per_atom": 0.49, "dimensions_of_bonding": 3, "is_polar": false, "nearest_neighbours_Å": {"Hf–Rh": 2.76, "Sc–Rh": 2.77}, "neighbours": {"Sc1": "8 Rh (4 at 2.77 and 4 at 2.80 Å), 4 Sc at 3.22 Å and 2 Hf at 3.23 Å", "Sc2": "8 Rh (4 at 2.79 and 4 at 2.81 Å) and 6 Sc (2 at 3.21, 2 at 3.22 and 2 at 3.23 Å)", "Sc3": "8 Rh at 2.79 Å, 4 Sc (2 at 3.18 and 2 at 3.23 Å) and 2 Hf at 3.23 Å", "Hf": "8 Rh (4 at 2.76 and 4 at 2.77 Å) and 6 Sc at 3.23 Å", "Rh1": "2 Hf at 2.77 Å, 6 Sc (2 at 2.79, 2 at 2.80 and 2 at 2.81 Å) and 6 Rh (1 at 3.17, 4 at 3.20 and 1 at 3.28 Å)", "Rh2": "1 Hf at 2.76 Å, 7 Sc (1 at 2.77, 5 at 2.79 and 1 at 2.81 Å) and 6 Rh at 3.20 to 3.25 Å"}, "lowest_mixture_of_other_formulas": [{"formula": "ScRh", "space_group": "Pm-3m", "share_of_atoms": 0.833, "formation_energy_eV_per_atom": -1.075, "structure_is_from": "the Materials Project"}, {"formula": "HfRh", "space_group": "Cmcm", "share_of_atoms": 0.167, "formation_energy_eV_per_atom": -0.946, "structure_is_by_analogy": true}], "energy_above_that_mixture_meV_per_atom": 0}, "structure": {"cell": {"a": 4.549, "b": 13.646, "c": 6.456}, "sites": [["Sc", "2a", 0, 0, 0], ["Sc", "4i", 0, 0.3332, 0], ["Sc", "4j", 0, 0.3316, 0.5], ["Hf", "2d", 0, 0, 0.5], ["Rh", "4l", 0, 0.5, 0.2542], ["Rh", "8n", 0, 0.1648, 0.2509]], "relaxed_in": "r²SCAN", "before_relaxation": {"source": "a calculated one from the Alexandria database", "space_group": "Cmmm", "cell": {"a": 4.519, "b": 13.548, "c": 6.656}, "sites": [["Sc", "2a", 0, 0, 0], ["Sc", "4i", 0, 0.3333, 0], ["Sc", "4j", 0, 0.3315, 0.5], ["Hf", "2d", 0, 0, 0.5], ["Rh", "4l", 0, 0.5, 0.2547], ["Rh", "8n", 0, 0.165, 0.251]]}}, "notes_on_the_results": {"notes": ["The relaxed crystal is itself among the listed phases, one from Alexandria.", "No lower state came from starting with parallel spins."]}, "run_times": {"relaxation_and_ground_state": ["The learned potential PET-MAD, first guess at the structure, which DFT may not use (12 atoms): 10 s on 4 vCPUs (AMD EPYC).", "r²SCAN single point, 5 runs (12 atoms): from 7 s (160 k-points, light settings) to 25 s (160 k-points, spin-polarised, light settings) on 4 vCPUs (AMD EPYC), summing to 85 s.", "r²SCAN relaxation, 2 runs (12 atoms): 18 s (192 k-points, 7 steps) and 33 s (432 k-points, 9 steps) on 16 vCPUs (AMD EPYC).", "r²SCAN single point with band energies (12 atoms, 216 k-points, bands at 214 k-points): 16 s on 16 vCPUs (AMD EPYC).", "r²SCAN single point with density of states (12 atoms, 135 k-points, 1,080-point k-mesh for the density of states): 10 s on 16 vCPUs (AMD EPYC).", "r²SCAN+SOC single point with density of states (12 atoms, 135 k-points, 1,080-point k-mesh for the density of states): 53 s on 16 vCPUs (AMD EPYC).", "Together these used 41 vCPU-minutes."]}}